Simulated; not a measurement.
{"material": "amorphous SiO₂/largely crystalline HfO₂ with an oxide layer of 75% Al and 25% Sn", "family": "dipole layers between amorphous silica and largely crystalline hafnia", "design": {"dopant": "Sn", "codopant": "Al", "share": 75}, "added_cations_1e14_per_cm2": {"Al": 5.44, "Sn": 1.81}, "method": "Learned potentials made this structure. NEP89 quenched the two films, and PET-MAD relaxed them, and then, with every mass set to 25 u, melted the middle of the stack at 5000 K, held it at 3200 K for 4.5 ps, cooled it to 1400 K in 9 ps and then to 100 K, and relaxed it. r²SCAN at 500 eV (PAW, Γ point, dipole correction) then relaxed it for up to 12 steps, towards 0.12 eV/Å. Atoms tagged 0 stayed where the potentials put them, and those tagged 2 moved as one body. The undoped stacks' and crystalline oxides' values were calculated beforehand in the DFT code, with the same PAW files. A threshold shift is the vacuum step of a blank, which is the same stack with a layer of HfO₂, less this stack's.", "check_against_measurements": "This method missed its check: for six elements, differences between mean shifts were 0.32 V off, where 0.25 was allowed and predicting no change gives 0.44. That supports a large change's direction, and not its size. The other quantities are unchecked. Measured with Al alone, in other stacks: +40 mV for each 10¹⁴/cm² (Suarez-Segovia et al., IEEE Electron Device Letters), and +0.12 V for 0.56 nm of its oxide (Zheng et al., IEEE Transactions on Electron Devices, 2022). No measured shift was compared for Sn.", "limits": "There is no silicon channel, gate metal or fixed charge, and the layer was put at the interface by hand. The potentials have no explicit long-range electrostatics. PET-MAD's energies favour large dipoles more than r²SCAN's do, so it probably exaggerates differences between layers. The slab's free faces can set its gap. The melt's height is fixed by an assumed volume for each oxide, which the added thickness mostly repeats.", "note": "This is one small glass. Its step scatters from glass to glass by 0.6 to 1.2 V, depending on the layer, so only the mean of many is a prediction. A state's shares are as the DFT code divides it among the atoms, and another division would give other shares.", "zero_of_the_shifts": "The blank only adds HfO₂ to HfO₂, which should shift nothing, yet its vacuum step lies 0.26 ± 0.05 V from that of the stack with no layer, for an unknown cause. So the zero of these shifts is unsure by about that much, and those from the blank were mostly more negative than the measured ones. This layer's mean shift is negative from the blank and positive from the stack with no layer, so the calculation doesn't show which way it moves a threshold.", "threshold_shift_of_all_cells_V": {"mean": -0.05, "standard_error": 0.076, "cells": 117, "mean_from_the_stack_with_no_layer": 0.253}, "r2SCAN": {"vacuum_step_hafnia_less_silica_eV": -1.449, "slab_gap_eV": 3.239, "highest_filled_state_shares": {"Si": 0.0, "O": 0.96, "Hf": 0.04, "Al": 0.0, "Sn": 0.0}, "lowest_empty_state_shares": {"Si": 0.03, "O": 0.55, "Hf": 0.03, "Al": 0.01, "Sn": 0.38}, "threshold_shift_V": 0.828, "largest_force_left_eV_per_angstrom": 0.085, "dopants": {"Al": {"effective_coordination_number": 4.08, "oxygen_bond_angstrom": 1.779, "share_of_its_oxygens_on_Si": 0.39, "share_of_its_oxygens_on_Hf": 0.5}, "Sn": {"effective_coordination_number": 4.16, "oxygen_bond_angstrom": 1.995, "share_of_its_oxygens_on_Si": 0.5, "share_of_its_oxygens_on_Hf": 0.38}}, "Si_O_Si_bridges": 43, "oxygens_on_one_Si": 10, "O_O_bonds": 0}, "structure_from_the_learned_potentials": {"cell_angstrom": [10.5, 10.5, 29.0], "elements": "Si O O Si Si O O O O Si O O O Si O Si O Si O O O O Si O Si Si Si Si O O Si O O O Si Si Si Si O O O O Si O O O Si O O O O O O O O Si O O O O O O O O O Si O Si O Si O Si O O O Hf O O Hf O Hf Hf Hf O O Hf Hf O Hf O O O Hf O Hf O O O O O Hf Hf O O Hf O Hf O O O O O O Hf Hf O O Hf O O O O O Hf O Hf O O O Hf O Hf O O O Hf Hf O O Hf O O O O O O O O Al O Al O Sn Sn Al Al O O Al O O O O Al O", "tags": "011110101110101011011100011100110011010010000101001111111101111000100001212211212121211222211211112122212211112111122122121122222212211212112121111111111111111111111", "positions_angstrom": [[6.169, 8.598, 8.592], [1.058, 0.372, 11.795], [9.706, 3.072, 9.944], [9.897, 0.15, 11.633], [6.279, 4.587, 11.624], [3.147, 6.063, 6.832], [0.473, 9.978, 14.38], [7.966, 6.501, 6.089], [5.534, 8.221, 10.038], [6.092, 7.997, 14.327], [9.588, 3.914, 12.576], [3.481, 0.656, 8.252], [6.475, 4.227, 13.191], [1.668, 5.991, 7.523], [6.006, 8.336, 12.713], [1.436, 3.488, 6.223], [4.768, 7.886, 15.226], [1.999, 1.373, 12.673], [7.749, 8.847, 8.783], [9.403, 2.215, 14.936], [4.98, 1.239, 10.26], [1.878, 6.721, 11.476], [9.06, 3.06, 6.569], [9.16, 4.525, 7.213], [2.323, 1.757, 8.44], [9.319, 4.26, 10.982], [6.506, 5.02, 14.61], [0.824, 6.73, 10.275], [2.502, 4.258, 5.21], [5.231, 5.897, 5.432], [8.784, 7.825, 9.57], [7.709, 4.453, 10.856], [0.892, 1.212, 8.961], [1.892, 6.64, 9.002], [6.296, 7.561, 11.315], [9.861, 2.536, 13.371], [6.396, 6.218, 6.576], [2.061, 6.91, 13.069], [6.425, 4.864, 7.514], [9.197, 1.808, 7.602], [9.554, 8.026, 15.487], [5.918, 7.503, 7.432], [6.14, 3.351, 6.936], [2.119, 2.193, 6.887], [5.834, 2.175, 8.006], [3.064, 2.893, 9.372], [3.899, 4.96, 5.86], [2.933, 5.634, 13.648], [10.445, 3.09, 5.629], [4.702, 3.563, 6.187], [0.58, 7.091, 13.713], [3.02, 2.184, 11.782], [10.285, 5.482, 10.56], [1.398, 1.108, 16.339], [5.71, 6.076, 11.499], [4.061, 2.54, 10.624], [5.097, 3.691, 10.999], [9.367, 0.48, 10.103], [7.493, 2.953, 6.054], [3.811, 3.083, 14.072], [7.872, 7.386, 10.86], [10.332, 8.048, 10.121], [9.213, 1.356, 12.501], [9.209, 6.753, 8.42], [0.376, 6.528, 6.602], [5.028, 0.92, 8.671], [0.981, 2.324, 13.507], [9.854, 1.72, 9.085], [5.696, 10.062, 8.171], [9.309, 6.097, 6.972], [1.32, 4.409, 7.583], [3.5, 4.548, 14.714], [7.324, 10.2, 21.972], [5.008, 4.955, 15.322], [2.07, 2.464, 23.738], [5.574, 3.836, 22.262], [6.2, 3.06, 17.744], [9.122, 0.023, 16.495], [3.826, 6.419, 23.365], [2.076, 8.756, 20.154], [2.074, 3.834, 22.265], [5.245, 10.378, 18.555], [9.073, 9.086, 22.265], [4.231, 0.571, 16.747], [5.577, 5.274, 23.788], [7.254, 2.272, 19.528], [0.441, 7.541, 19.64], [7.322, 7.674, 21.781], [0.326, 6.421, 23.365], [0.321, 7.673, 21.78], [9.074, 7.715, 23.738], [5.628, 8.911, 19.96], [2.095, 10.351, 17.653], [5.576, 0.024, 23.788], [2.065, 5.121, 17.633], [2.45, 9.145, 15.994], [9.002, 3.709, 20.103], [8.908, 1.162, 20.011], [2.071, 7.714, 23.74], [0.508, 0.662, 18.781], [2.073, 9.085, 22.266], [7.326, 6.42, 23.364], [3.819, 7.673, 21.782], [7.854, 8.522, 17.881], [0.324, 1.171, 23.363], [0.324, 10.198, 21.974], [0.174, 2.417, 19.668], [5.55, 6.393, 19.806], [3.823, 8.822, 18.031], [0.451, 8.773, 17.904], [0.32, 2.422, 21.778], [2.028, 6.812, 16.386], [2.013, 3.142, 20.248], [9.188, 4.867, 18.372], [7.404, 7.37, 19.569], [9.074, 0.024, 23.788], [3.817, 2.422, 21.779], [5.449, 4.925, 18.327], [0.326, 4.95, 21.975], [2.075, 0.023, 23.789], [10.487, 6.232, 17.625], [5.571, 2.466, 23.734], [7.159, 0.564, 18.19], [3.79, 7.509, 19.616], [2.077, 5.272, 23.79], [3.824, 1.172, 23.363], [9.071, 2.466, 23.734], [3.824, 4.949, 21.975], [5.572, 7.715, 23.736], [9.074, 3.836, 22.262], [8.712, 2.815, 17.819], [7.325, 1.172, 23.361], [3.823, 10.198, 21.975], [5.543, 1.229, 19.984], [4.082, 6.361, 17.698], [5.573, 9.086, 22.264], [3.86, 2.514, 19.733], [7.319, 2.425, 21.778], [5.629, 3.746, 20.1], [9.12, 10.248, 18.622], [9.075, 5.274, 23.788], [9.132, 8.853, 20.102], [7.325, 4.951, 21.972], [2.072, 6.307, 19.439], [3.314, 0.743, 19.025], [7.35, 5.734, 18.145], [0.547, 3.863, 18.267], [2.474, 4.271, 15.902], [0.439, 7.557, 16.522], [9.449, 9.27, 12.336], [10.068, 8.51, 13.786], [6.894, 6.564, 14.383], [7.548, 2.474, 16.242], [4.374, 1.53, 15.087], [8.231, 8.968, 16.194], [10.416, 0.782, 15.52], [2.791, 8.319, 13.297], [7.039, 9.111, 15.001], [2.225, 9.543, 14.339], [7.602, 4.352, 15.582], [3.627, 3.918, 18.324], [9.184, 6.346, 19.834], [2.991, 0.561, 13.792], [3.578, 7.754, 16.488], [6.335, 1.605, 14.977]]}, "structure_after_r2SCAN": {"cell_angstrom": [10.5, 10.5, 29.0], "elements": "Si O O Si Si O O O O Si O O O Si O Si O Si O O O O Si O Si Si Si Si O O Si O O O Si Si Si Si O O O O Si O O O Si O O O O O O O O Si O O O O O O O O O Si O Si O Si O Si O O O Hf O O Hf O Hf Hf Hf O O Hf Hf O Hf O O O Hf O Hf O O O O O Hf Hf O O Hf O Hf O O O O O O Hf Hf O O Hf O O O O O Hf O Hf O O O Hf O Hf O O O Hf Hf O O Hf O O O O O O O O Al O Al O Sn Sn Al Al O O Al O O O O Al O", "tags": "011110101110101011011100011100110011010010000101001111111101111000100001212211212121211222211211112122212211112111122122121122222212211212112121111111111111111111111", "positions_angstrom": [[6.169, 8.598, 8.592], [1.049, 0.537, 11.775], [9.725, 3.105, 9.915], [9.89, 0.277, 11.643], [6.298, 4.678, 11.586], [3.147, 6.063, 6.832], [0.483, 10.21, 14.35], [7.966, 6.501, 6.089], [5.521, 8.245, 10.025], [6.125, 8.233, 14.267], [9.549, 4.058, 12.511], [3.481, 0.656, 8.252], [6.522, 4.378, 13.165], [1.668, 5.991, 7.523], [6.007, 8.513, 12.648], [1.436, 3.488, 6.223], [4.801, 8.193, 15.174], [1.989, 1.564, 12.627], [7.749, 8.847, 8.783], [9.406, 2.446, 14.894], [4.969, 1.288, 10.255], [1.846, 6.864, 11.48], [9.06, 3.06, 6.569], [9.16, 4.525, 7.213], [2.323, 1.757, 8.44], [9.312, 4.328, 10.904], [6.538, 5.24, 14.548], [0.826, 6.793, 10.258], [2.502, 4.258, 5.21], [5.231, 5.897, 5.432], [8.79, 7.842, 9.559], [7.702, 4.528, 10.769], [0.892, 1.212, 8.961], [1.892, 6.64, 9.002], [6.309, 7.647, 11.309], [9.844, 2.71, 13.325], [6.396, 6.218, 6.576], [2.057, 7.13, 13.055], [6.425, 4.864, 7.514], [9.197, 1.808, 7.602], [9.57, 8.304, 15.502], [5.918, 7.503, 7.432], [6.14, 3.351, 6.936], [2.119, 2.193, 6.887], [5.834, 2.175, 8.006], [3.084, 2.928, 9.315], [3.899, 4.96, 5.86], [2.961, 5.894, 13.641], [10.445, 3.09, 5.629], [4.702, 3.563, 6.187], [0.592, 7.304, 13.735], [3.021, 2.354, 11.736], [10.305, 5.535, 10.516], [1.415, 1.398, 16.276], [5.723, 6.169, 11.52], [4.083, 2.624, 10.576], [5.129, 3.77, 10.949], [9.341, 0.527, 10.113], [7.493, 2.953, 6.054], [3.801, 3.352, 14.018], [7.887, 7.445, 10.873], [10.332, 8.104, 10.085], [9.211, 1.49, 12.496], [9.209, 6.753, 8.42], [0.376, 6.528, 6.602], [5.028, 0.92, 8.671], [0.97, 2.523, 13.441], [9.854, 1.72, 9.085], [5.696, 10.062, 8.171], [9.309, 6.097, 6.972], [1.32, 4.409, 7.583], [3.526, 4.809, 14.696], [7.332, 10.622, 21.91], [5.046, 5.196, 15.274], [2.078, 2.887, 23.675], [5.583, 4.258, 22.2], [6.228, 3.446, 17.703], [9.14, 0.317, 16.441], [3.834, 6.842, 23.303], [2.087, 9.163, 20.082], [2.082, 4.257, 22.202], [5.278, 10.764, 18.498], [9.082, 9.508, 22.202], [4.266, 0.879, 16.677], [5.585, 5.696, 23.726], [7.27, 2.677, 19.483], [0.456, 7.918, 19.592], [7.331, 8.096, 21.718], [0.334, 6.843, 23.303], [0.329, 8.095, 21.718], [9.082, 8.138, 23.676], [5.634, 9.313, 19.918], [2.119, 10.69, 17.624], [5.584, 0.446, 23.725], [2.091, 5.469, 17.606], [2.459, 9.444, 15.963], [9.004, 4.111, 20.042], [8.917, 1.553, 19.958], [2.079, 8.136, 23.678], [0.523, 1.057, 18.72], [2.081, 9.507, 22.204], [7.334, 6.843, 23.302], [3.827, 8.095, 21.719], [7.825, 8.907, 17.845], [0.332, 1.594, 23.3], [0.332, 10.621, 21.912], [0.18, 2.808, 19.605], [5.568, 6.78, 19.774], [3.852, 9.189, 17.98], [0.493, 9.15, 17.859], [0.328, 2.845, 21.716], [2.061, 7.126, 16.355], [2.024, 3.539, 20.174], [9.194, 5.267, 18.324], [7.414, 7.757, 19.533], [9.082, 0.446, 23.726], [3.826, 2.845, 21.716], [5.482, 5.315, 18.279], [0.334, 5.372, 21.913], [2.083, 0.445, 23.726], [10.518, 6.646, 17.652], [5.58, 2.888, 23.671], [7.182, 0.982, 18.089], [3.81, 7.894, 19.572], [2.085, 5.695, 23.727], [3.833, 1.594, 23.301], [9.079, 2.888, 23.672], [3.832, 5.371, 21.912], [5.58, 8.137, 23.674], [9.082, 4.259, 22.2], [8.752, 3.178, 17.786], [7.333, 1.594, 23.299], [3.832, 10.621, 21.912], [5.568, 1.618, 19.92], [4.131, 6.746, 17.653], [5.582, 9.509, 22.201], [3.875, 2.898, 19.68], [7.328, 2.847, 21.715], [5.65, 4.142, 20.047], [9.138, 10.646, 18.57], [9.083, 5.696, 23.726], [9.148, 9.252, 20.038], [7.333, 5.374, 21.91], [2.104, 6.695, 19.404], [3.348, 1.14, 18.942], [7.37, 6.14, 18.088], [0.544, 4.26, 18.215], [2.519, 4.559, 15.905], [0.498, 7.918, 16.506], [9.451, 9.396, 12.334], [10.081, 8.716, 13.799], [6.904, 6.788, 14.314], [7.569, 2.761, 16.237], [4.406, 1.812, 15.01], [8.238, 9.275, 16.157], [10.444, 1.041, 15.464], [2.765, 8.557, 13.246], [7.104, 9.348, 14.896], [2.234, 9.785, 14.299], [7.647, 4.619, 15.534], [3.666, 4.32, 18.296], [9.187, 6.731, 19.805], [2.995, 0.797, 13.753], [3.615, 8.085, 16.447], [6.365, 1.903, 14.951]]}, "run_times": ["melt and quench of 2 cells with the learned potential PET-MAD, 64 runs (165 atoms): 2,051 to 6,573 s each on 4 vCPUs (AMD EPYC, Intel Xeon).", "r²SCAN relaxation, 127 runs (165 atoms): 98 to 1,062 s each on 16 vCPUs (AMD EPYC, Intel Xeon).", "HSE06 single point, 3 runs (165 atoms): 389 to 684 s each on 16 vCPUs (AMD EPYC)."]}